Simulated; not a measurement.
{"series": "ZrO2 with 2 Sc on cation sites and 2 X on cation sites, in a cell of 32 formula units, stress-free", "what_changes": "the element X", "about": "These values are gathered from the members' own records, and the series may have further members that aren't given here. A pair of members is compared in the methods that have both. The methods disagree on it if two put it in opposite orders, each by more than any stated margin, and it's otherwise too close to tell if one is within that margin. Signs are counted likewise. A percentage is null where the mean size is within the margin. Agreement between methods doesn't show that they're right.", "quantities": [{"quantity": "the monoclinic (P2₁/c) phase's energy over the polar phase's, in meV per formula unit", "methods_and_checks": ["DFT, from structures that the learned potential PET-MAD proposed. Each semilocal functional has its own relaxations, and any other method is a single point on those of r²SCAN+rVV10. The nearest checks against measurements follow, for r²SCAN+rVV10. The tetragonal phase's energy over the monoclinic's at 0 K, against the heats of that change in hot HfO2 and ZrO2: 28% too high on 2 values (mark 30%); the change is 98% off. This missed our marks. Whether the dopants with which one lab found a high remanent polarisation (Y, La, Sr, Ba, Nd, Sm and Er) favour polar over monoclinic HfO2, at 6.25%, more than those with a low one (Al, Ga, In, Mg, Co and Ni): 42 of 42 pairs go the right way. This met our marks. The order within either group wasn't tested. Which way HfO2's phases move with more Y, Sr, Ba, Mg or Ce, against experiment: 5 of 6 go the right way. This met our marks. The wrong one is Mg's."], "members": [{"member": "Nb", "r²SCAN+rVV10": -34.5, "r²SCAN": -50.1, "PBEsol": -52.9, "LDA": -40.4, "HSE06": -61.3}, {"member": "Ta", "r²SCAN+rVV10": -35.4, "r²SCAN": -51.3, "PBEsol": -53.8, "LDA": -41.0, "HSE06": -62.8}, {"member": "V", "r²SCAN+rVV10": -27.9, "r²SCAN": -40.7, "PBEsol": -45.9, "LDA": -37.0, "HSE06": -51.5}], "agreement": {"margin": 2.0, "all methods": {"on_each_member's_sign": {"agree": 3, "disagree": 0}, "on_each_pair's_order": {"agree": 2, "disagree": 0, "too_close_to_tell": 1}}, "r²SCAN against r²SCAN+rVV10": {"on_each_member's_sign": {"agree": 3, "disagree": 0}, "on_each_pair's_order": {"agree": 2, "disagree": 0, "too_close_to_tell": 1}, "mean_difference": -14.8, "mean_absolute_difference_as_percent_of_the_mean_size": 45.3, "mean_absolute_difference_in_changes_between_members_as_percent_of_their_mean_size": 41.3}, "PBEsol against r²SCAN+rVV10": {"on_each_member's_sign": {"agree": 3, "disagree": 0}, "on_each_pair's_order": {"agree": 2, "disagree": 0, "too_close_to_tell": 1}, "mean_difference": -18.3, "mean_absolute_difference_as_percent_of_the_mean_size": 56.0, "mean_absolute_difference_in_changes_between_members_as_percent_of_their_mean_size": 5.3}, "LDA against r²SCAN+rVV10": {"on_each_member's_sign": {"agree": 3, "disagree": 0}, "on_each_pair's_order": {"agree": 2, "disagree": 0, "too_close_to_tell": 1}, "mean_difference": -6.87, "mean_absolute_difference_as_percent_of_the_mean_size": 21.1, "mean_absolute_difference_in_changes_between_members_as_percent_of_their_mean_size": 46.7}, "HSE06 against r²SCAN+rVV10": {"on_each_member's_sign": {"agree": 3, "disagree": 0}, "on_each_pair's_order": {"agree": 2, "disagree": 0, "too_close_to_tell": 1}, "mean_difference": -25.9, "mean_absolute_difference_as_percent_of_the_mean_size": 79.6, "mean_absolute_difference_in_changes_between_members_as_percent_of_their_mean_size": 50.7}}}, {"quantity": "the tetragonal (P4₂/nmc) phase's energy over the polar phase's, in meV per formula unit", "methods_and_checks": ["DFT, from structures that the learned potential PET-MAD proposed. Each semilocal functional has its own relaxations, and any other method is a single point on those of r²SCAN+rVV10. The nearest checks against measurements follow, for r²SCAN+rVV10. The tetragonal phase's energy over the monoclinic's at 0 K, against the heats of that change in hot HfO2 and ZrO2: 28% too high on 2 values (mark 30%); the change is 98% off. This missed our marks. Whether the dopants with which one lab found a high remanent polarisation (Y, La, Sr, Ba, Nd, Sm and Er) favour polar over monoclinic HfO2, at 6.25%, more than those with a low one (Al, Ga, In, Mg, Co and Ni): 42 of 42 pairs go the right way. This met our marks. The order within either group wasn't tested. Which way HfO2's phases move with more Y, Sr, Ba, Mg or Ce, against experiment: 5 of 6 go the right way. This met our marks. The wrong one is Mg's."], "members": [{"member": "Nb", "r²SCAN+rVV10": 27.5, "r²SCAN": 29.3, "PBEsol": 27.9, "LDA": 16.3, "HSE06": 30.2}, {"member": "Ta", "r²SCAN+rVV10": 33.3, "r²SCAN": 35.0, "PBEsol": 32.7, "LDA": 20.9, "HSE06": 36.4}, {"member": "V", "r²SCAN+rVV10": -19.8, "r²SCAN": -15.9, "PBEsol": -16.1, "LDA": -26.2, "HSE06": -18.0}], "agreement": {"margin": 2.0, "all methods": {"on_each_member's_sign": {"agree": 3, "disagree": 0}, "on_each_pair's_order": {"agree": 3, "disagree": 0}}, "r²SCAN against r²SCAN+rVV10": {"on_each_member's_sign": {"agree": 3, "disagree": 0}, "on_each_pair's_order": {"agree": 3, "disagree": 0}, "mean_difference": 2.47, "mean_absolute_difference_as_percent_of_the_mean_size": 9.2, "mean_absolute_difference_in_changes_between_members_as_percent_of_their_mean_size": 4.1}, "PBEsol against r²SCAN+rVV10": {"on_each_member's_sign": {"agree": 3, "disagree": 0}, "on_each_pair's_order": {"agree": 3, "disagree": 0}, "mean_difference": 1.17, "mean_absolute_difference_as_percent_of_the_mean_size": 5.8, "mean_absolute_difference_in_changes_between_members_as_percent_of_their_mean_size": 8.1}, "LDA against r²SCAN+rVV10": {"on_each_member's_sign": {"agree": 3, "disagree": 0}, "on_each_pair's_order": {"agree": 3, "disagree": 0}, "mean_difference": -10.0, "mean_absolute_difference_as_percent_of_the_mean_size": 37.2, "mean_absolute_difference_in_changes_between_members_as_percent_of_their_mean_size": 11.3}, "HSE06 against r²SCAN+rVV10": {"on_each_member's_sign": {"agree": 3, "disagree": 0}, "on_each_pair's_order": {"agree": 3, "disagree": 0}, "mean_difference": 2.53, "mean_absolute_difference_as_percent_of_the_mean_size": 9.4, "mean_absolute_difference_in_changes_between_members_as_percent_of_their_mean_size": 2.4}}}, {"quantity": "the polar phase's gap, in eV", "methods_and_checks": ["DFT, from structures that the learned potential PET-MAD proposed. Each semilocal functional has its own relaxations, and any other method is a single point on those of r²SCAN+rVV10. The gap counts a defect's level. The nearest checks against measurements follow. The HSE06 gap, against a film of Hf0.5Zr0.5O2: 6% too high on 1 value (mark 10%). This met our marks."], "members": [{"member": "Nb", "r²SCAN+rVV10": 3.6, "r²SCAN": 3.61, "PBEsol": 3.18, "LDA": 3.19, "HSE06": 4.7}, {"member": "Ta", "r²SCAN+rVV10": 4.15, "r²SCAN": 4.17, "PBEsol": 3.65, "LDA": 3.64, "HSE06": 5.27}, {"member": "V", "r²SCAN+rVV10": 2.21, "r²SCAN": 2.29, "PBEsol": 1.9, "LDA": 1.76, "HSE06": 3.38}], "agreement": {"margin": 0.03, "all methods": {"on_each_member's_sign": {"agree": 3, "disagree": 0}, "on_each_pair's_order": {"agree": 3, "disagree": 0}}, "r²SCAN against r²SCAN+rVV10": {"on_each_member's_sign": {"agree": 3, "disagree": 0}, "on_each_pair's_order": {"agree": 3, "disagree": 0}, "mean_difference": 0.0367, "mean_absolute_difference_as_percent_of_the_mean_size": 1.1, "mean_absolute_difference_in_changes_between_members_as_percent_of_their_mean_size": 3.6}, "PBEsol against r²SCAN+rVV10": {"on_each_member's_sign": {"agree": 3, "disagree": 0}, "on_each_pair's_order": {"agree": 3, "disagree": 0}, "mean_difference": -0.41, "mean_absolute_difference_as_percent_of_the_mean_size": 12.3, "mean_absolute_difference_in_changes_between_members_as_percent_of_their_mean_size": 9.8}, "LDA against r²SCAN+rVV10": {"on_each_member's_sign": {"agree": 3, "disagree": 0}, "on_each_pair's_order": {"agree": 3, "disagree": 0}, "mean_difference": -0.457, "mean_absolute_difference_as_percent_of_the_mean_size": 13.8, "mean_absolute_difference_in_changes_between_members_as_percent_of_their_mean_size": 5.2}, "HSE06 against r²SCAN+rVV10": {"on_each_member's_sign": {"agree": 3, "disagree": 0}, "on_each_pair's_order": {"agree": 3, "disagree": 0}, "mean_difference": 1.13, "mean_absolute_difference_as_percent_of_the_mean_size": 34.0, "mean_absolute_difference_in_changes_between_members_as_percent_of_their_mean_size": 3.6}}}, {"quantity": "the barrier to uniform reversal by the tetragonal structure, in meV per formula unit", "methods_and_checks": ["DFT, from structures that the learned potential PET-MAD proposed. Each semilocal functional has its own relaxations, and any other method is a single point on those of r²SCAN+rVV10. A barrier is its top over the starting state, so it leaves out the larger climb from any lower structure on the way. Barriers have no measured values. The nearest checks against measurements follow, for r²SCAN+rVV10. The steepest slope of a uniform reversal's energy against its polarisation, on the route where it's least, against the coercive fields along c of (111) HfO2 films with Ce, Y or Zr: 7.7 times as large on 5 values (mark 50%). This missed our marks. Films switch by nuclei and moving walls."], "members": [{"member": "Nb", "r²SCAN+rVV10": 40.2, "r²SCAN": 38.0, "PBEsol": 40.3, "LDA": 39.1, "HSE06": 37.9}, {"member": "Ta", "r²SCAN+rVV10": 45.7, "r²SCAN": 44.2, "PBEsol": 45.2, "LDA": 42.4, "HSE06": 44.6}, {"member": "V", "note": "Its own record lists a doubt. In r²SCAN+rVV10 the band by the tetragonal structure passes through a structure 20 meV per formula unit below both polar states. The barrier that is given counts from the start, and the climb out of that structure is larger.", "r²SCAN+rVV10": 11.4, "r²SCAN": 10.8, "PBEsol": 14.3, "LDA": 14.2, "HSE06": 10.6}], "agreement": {"margin": 2.0, "all methods": {"on_each_member's_sign": {"agree": 3, "disagree": 0}, "on_each_pair's_order": {"agree": 3, "disagree": 0}}, "r²SCAN against r²SCAN+rVV10": {"on_each_member's_sign": {"agree": 3, "disagree": 0}, "on_each_pair's_order": {"agree": 3, "disagree": 0}, "mean_difference": -1.43, "mean_absolute_difference_as_percent_of_the_mean_size": 4.4, "mean_absolute_difference_in_changes_between_members_as_percent_of_their_mean_size": 4.7}, "PBEsol against r²SCAN+rVV10": {"on_each_member's_sign": {"agree": 3, "disagree": 0}, "on_each_pair's_order": {"agree": 3, "disagree": 0}, "mean_difference": 0.833, "mean_absolute_difference_as_percent_of_the_mean_size": 3.6, "mean_absolute_difference_in_changes_between_members_as_percent_of_their_mean_size": 9.9}, "LDA against r²SCAN+rVV10": {"on_each_member's_sign": {"agree": 3, "disagree": 0}, "on_each_pair's_order": {"agree": 3, "disagree": 0}, "mean_difference": -0.533, "mean_absolute_difference_as_percent_of_the_mean_size": 7.4, "mean_absolute_difference_in_changes_between_members_as_percent_of_their_mean_size": 17.8}, "HSE06 against r²SCAN+rVV10": {"on_each_member's_sign": {"agree": 3, "disagree": 0}, "on_each_pair's_order": {"agree": 3, "disagree": 0}, "mean_difference": -1.4, "mean_absolute_difference_as_percent_of_the_mean_size": 4.3, "mean_absolute_difference_in_changes_between_members_as_percent_of_their_mean_size": 4.4}}}, {"quantity": "the barrier to uniform reversal across the cation planes, in meV per formula unit", "methods_and_checks": ["DFT, from structures that the learned potential PET-MAD proposed. Each semilocal functional has its own relaxations, and any other method is a single point on those of r²SCAN+rVV10. A barrier is its top over the starting state, so it leaves out the larger climb from any lower structure on the way. Barriers have no measured values. The nearest checks against measurements follow, for r²SCAN+rVV10. The steepest slope of a uniform reversal's energy against its polarisation, on the route where it's least, against the coercive fields along c of (111) HfO2 films with Ce, Y or Zr: 7.7 times as large on 5 values (mark 50%). This missed our marks. Films switch by nuclei and moving walls."], "members": [{"member": "Nb", "r²SCAN+rVV10": 122.4, "r²SCAN": 134.6, "PBEsol": 127.0, "LDA": 124.1, "HSE06": 154.6}, {"member": "Ta", "r²SCAN+rVV10": 126.5, "r²SCAN": 138.5, "PBEsol": 131.0, "LDA": 128.0, "HSE06": 159.2}, {"member": "V", "r²SCAN+rVV10": 107.3, "r²SCAN": 125.8, "PBEsol": 109.1, "LDA": 97.6, "HSE06": 148.5}], "agreement": {"margin": 2.0, "all methods": {"on_each_member's_sign": {"agree": 3, "disagree": 0}, "on_each_pair's_order": {"agree": 3, "disagree": 0}}, "r²SCAN against r²SCAN+rVV10": {"on_each_member's_sign": {"agree": 3, "disagree": 0}, "on_each_pair's_order": {"agree": 3, "disagree": 0}, "mean_difference": 14.2, "mean_absolute_difference_as_percent_of_the_mean_size": 12.0, "mean_absolute_difference_in_changes_between_members_as_percent_of_their_mean_size": 33.9}, "PBEsol against r²SCAN+rVV10": {"on_each_member's_sign": {"agree": 3, "disagree": 0}, "on_each_pair's_order": {"agree": 3, "disagree": 0}, "mean_difference": 3.63, "mean_absolute_difference_as_percent_of_the_mean_size": 3.1, "mean_absolute_difference_in_changes_between_members_as_percent_of_their_mean_size": 14.6}, "LDA against r²SCAN+rVV10": {"on_each_member's_sign": {"agree": 3, "disagree": 0}, "on_each_pair's_order": {"agree": 3, "disagree": 0}, "mean_difference": -2.17, "mean_absolute_difference_as_percent_of_the_mean_size": 3.6, "mean_absolute_difference_in_changes_between_members_as_percent_of_their_mean_size": 59.4}, "HSE06 against r²SCAN+rVV10": {"on_each_member's_sign": {"agree": 3, "disagree": 0}, "on_each_pair's_order": {"agree": 3, "disagree": 0}, "mean_difference": 35.4, "mean_absolute_difference_as_percent_of_the_mean_size": 29.8, "mean_absolute_difference_in_changes_between_members_as_percent_of_their_mean_size": 46.9}}}, {"quantity": "the barrier on the lowest free path found, in meV per formula unit", "methods_and_checks": ["DFT, from structures that the learned potential PET-MAD proposed. Each semilocal functional has its own relaxations, and any other method is a single point on those of r²SCAN+rVV10. A barrier is its top over the starting state, so it leaves out the larger climb from any lower structure on the way. On a free path the rows of atoms needn't reverse in step, so its barrier depends on the cell's size. The main method is r²SCAN+rVV10. The other methods have only the saddle that is highest in the main one. Barriers have no measured values. The nearest checks against measurements follow, for r²SCAN+rVV10. The steepest slope of a uniform reversal's energy against its polarisation, on the route where it's least, against the coercive fields along c of (111) HfO2 films with Ce, Y or Zr: 7.7 times as large on 5 values (mark 50%). This missed our marks. Films switch by nuclei and moving walls."], "members": [{"member": "Nb", "note": "Its rows are in step at its top.", "r²SCAN+rVV10": 38.8, "r²SCAN": 36.8, "PBEsol": 38.8, "LDA": 37.0, "HSE06": 36.3}, {"member": "Ta", "r²SCAN+rVV10": 41.6, "r²SCAN": 40.0, "PBEsol": 41.2, "LDA": 38.4, "HSE06": 40.2}, {"member": "V", "r²SCAN+rVV10": 6.6, "r²SCAN": 6.2, "PBEsol": 8.4, "LDA": 8.2, "HSE06": 4.8}], "agreement": {"margin": 2.0, "all methods": {"on_each_member's_sign": {"agree": 3, "disagree": 0}, "on_each_pair's_order": {"agree": 2, "disagree": 0, "too_close_to_tell": 1}}, "r²SCAN against r²SCAN+rVV10": {"on_each_member's_sign": {"agree": 3, "disagree": 0}, "on_each_pair's_order": {"agree": 3, "disagree": 0}, "mean_difference": -1.33, "mean_absolute_difference_as_percent_of_the_mean_size": 4.6, "mean_absolute_difference_in_changes_between_members_as_percent_of_their_mean_size": 4.6}, "PBEsol against r²SCAN+rVV10": {"on_each_member's_sign": {"agree": 3, "disagree": 0}, "on_each_pair's_order": {"agree": 3, "disagree": 0}, "mean_difference": 0.467, "mean_absolute_difference_as_percent_of_the_mean_size": 2.5, "mean_absolute_difference_in_changes_between_members_as_percent_of_their_mean_size": 6.3}, "LDA against r²SCAN+rVV10": {"on_each_member's_sign": {"agree": 3, "disagree": 0}, "on_each_pair's_order": {"agree": 2, "disagree": 0, "too_close_to_tell": 1}, "mean_difference": -1.13, "mean_absolute_difference_as_percent_of_the_mean_size": 7.6, "mean_absolute_difference_in_changes_between_members_as_percent_of_their_mean_size": 13.7}, "HSE06 against r²SCAN+rVV10": {"on_each_member's_sign": {"agree": 3, "disagree": 0}, "on_each_pair's_order": {"agree": 3, "disagree": 0}, "mean_difference": -1.9, "mean_absolute_difference_as_percent_of_the_mean_size": 6.6, "mean_absolute_difference_in_changes_between_members_as_percent_of_their_mean_size": 3.1}}}, {"quantity": "the polarisation that reverses by the tetragonal structure, in μC/cm²", "methods_and_checks": ["DFT, from structures that the learned potential PET-MAD proposed. Each semilocal functional has its own relaxations, and any other method is a single point on those of r²SCAN+rVV10. The nearest checks against measurements follow, for r²SCAN+rVV10. The polarisation by the tetragonal route, against spontaneous ones inferred from Y-doped HfO2 films: 12% off on 3 values (mark 20%). This met our marks. That polarisation, against √3 times the remanent one of (111) HfO2 films with Ce, Y or Zr: 2.1 times as large on 5 values (mark 20%); the changes are 46% off; 2 of 2 go the right way. This missed our marks. A remanent value counts only the part of a film that is polar and switches."], "members": [{"member": "Nb", "r²SCAN+rVV10": 54.2, "r²SCAN": 52.0, "PBEsol": 55.0, "LDA": 57.1}, {"member": "Ta", "r²SCAN+rVV10": 53.9, "r²SCAN": 51.8, "PBEsol": 54.7, "LDA": 56.9}, {"member": "V", "r²SCAN+rVV10": 41.9, "r²SCAN": 38.4, "PBEsol": 44.5, "LDA": 48.9}], "agreement": {"margin": 0.3, "all methods": {"on_each_member's_sign": {"agree": 3, "disagree": 0}, "on_each_pair's_order": {"agree": 2, "disagree": 0, "too_close_to_tell": 1}}, "r²SCAN against r²SCAN+rVV10": {"on_each_member's_sign": {"agree": 3, "disagree": 0}, "on_each_pair's_order": {"agree": 2, "disagree": 0, "too_close_to_tell": 1}, "mean_difference": -2.6, "mean_absolute_difference_as_percent_of_the_mean_size": 5.2, "mean_absolute_difference_in_changes_between_members_as_percent_of_their_mean_size": 11.4}, "PBEsol against r²SCAN+rVV10": {"on_each_member's_sign": {"agree": 3, "disagree": 0}, "on_each_pair's_order": {"agree": 2, "disagree": 0, "too_close_to_tell": 1}, "mean_difference": 1.4, "mean_absolute_difference_as_percent_of_the_mean_size": 2.8, "mean_absolute_difference_in_changes_between_members_as_percent_of_their_mean_size": 14.6}, "LDA against r²SCAN+rVV10": {"on_each_member's_sign": {"agree": 3, "disagree": 0}, "on_each_pair's_order": {"agree": 2, "disagree": 0, "too_close_to_tell": 1}, "mean_difference": 4.3, "mean_absolute_difference_as_percent_of_the_mean_size": 8.6, "mean_absolute_difference_in_changes_between_members_as_percent_of_their_mean_size": 33.3}}}, {"quantity": "the polarisation that reverses across the cation planes, in μC/cm²", "methods_and_checks": ["DFT, from structures that the learned potential PET-MAD proposed. Each semilocal functional has its own relaxations, and any other method is a single point on those of r²SCAN+rVV10. The nearest checks against measurements follow, for r²SCAN+rVV10. The polarisation by the tetragonal route, against spontaneous ones inferred from Y-doped HfO2 films: 12% off on 3 values (mark 20%). This met our marks. That polarisation, against √3 times the remanent one of (111) HfO2 films with Ce, Y or Zr: 2.1 times as large on 5 values (mark 20%); the changes are 46% off; 2 of 2 go the right way. This missed our marks. A remanent value counts only the part of a film that is polar and switches."], "members": [{"member": "Nb", "r²SCAN+rVV10": 66.8, "r²SCAN": 68.3, "PBEsol": 66.5, "LDA": 66.2}, {"member": "Ta", "r²SCAN+rVV10": 67.0, "r²SCAN": 68.5, "PBEsol": 66.8, "LDA": 66.5}, {"member": "V", "r²SCAN+rVV10": 79.3, "r²SCAN": 82.0, "PBEsol": 78.5, "LDA": 76.5}], "agreement": {"margin": 0.3, "all methods": {"on_each_member's_sign": {"agree": 3, "disagree": 0}, "on_each_pair's_order": {"agree": 2, "disagree": 0, "too_close_to_tell": 1}}, "r²SCAN against r²SCAN+rVV10": {"on_each_member's_sign": {"agree": 3, "disagree": 0}, "on_each_pair's_order": {"agree": 2, "disagree": 0, "too_close_to_tell": 1}, "mean_difference": 1.9, "mean_absolute_difference_as_percent_of_the_mean_size": 2.7, "mean_absolute_difference_in_changes_between_members_as_percent_of_their_mean_size": 9.6}, "PBEsol against r²SCAN+rVV10": {"on_each_member's_sign": {"agree": 3, "disagree": 0}, "on_each_pair's_order": {"agree": 2, "disagree": 0, "too_close_to_tell": 1}, "mean_difference": -0.433, "mean_absolute_difference_as_percent_of_the_mean_size": 0.6, "mean_absolute_difference_in_changes_between_members_as_percent_of_their_mean_size": 4.8}, "LDA against r²SCAN+rVV10": {"on_each_member's_sign": {"agree": 3, "disagree": 0}, "on_each_pair's_order": {"agree": 2, "disagree": 0, "too_close_to_tell": 1}, "mean_difference": -1.3, "mean_absolute_difference_as_percent_of_the_mean_size": 1.8, "mean_absolute_difference_in_changes_between_members_as_percent_of_their_mean_size": 18.4}}}]}